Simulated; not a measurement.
{"material": "amorphous SiO₂/largely crystalline HfO₂ with an oxide layer of 50% Be and 50% Nb, at 10.9×10¹⁴ cations/cm²", "family": "thinner and thicker dipole layers between amorphous silica and largely crystalline hafnia", "design": {"dopant": "Nb", "codopant": "Be", "share": 50, "cations": 12}, "added_cations_1e14_per_cm2": {"Be": 5.44, "Nb": 5.44}, "method": "Learned potentials made this structure. NEP89 quenched the two films, and PET-MAD relaxed them, and then, with every mass set to 25 u, melted the middle of the stack at 5000 K, held it at 3200 K for 4.5 ps, cooled it to 1400 K in 9 ps and then to 100 K, and relaxed it. r²SCAN at 500 eV (PAW, Γ point, dipole correction) then relaxed it for up to 12 steps, towards 0.12 eV/Å. Atoms tagged 0 stayed where the potentials put them, and those tagged 2 moved as one body. The undoped stacks' and crystalline oxides' values were calculated beforehand in the DFT code, with the same PAW files. A threshold shift is the vacuum step of a blank, which is the same stack with a layer of HfO₂, less this stack's. The blank's layer has as many cations as this one. What HSE06 adds to the blank is taken from a blank with eight. No cell was tested for whether bonds still join the silica to the hafnia.", "check_against_measurements": "At this dose the method failed its check. With La, Al and Y, mean shifts from the blank were 0.37 V off, where predicting no shift gives 0.29, though the three came out in the measured order. From the stack with no layer, which wasn't the check's zero, they were 0.20 V off. The measured values were interpolated or scaled from other doses, and the other elements and quantities are unchecked at this one. No measured shift was compared for Be. No measured shift was compared for Nb.", "limits": "There is no silicon channel, gate metal or fixed charge, and the layer was put at the interface by hand. The potentials have no explicit long-range electrostatics. PET-MAD's energies favour large dipoles more than r²SCAN's do, so it probably exaggerates differences between layers. The slab's free faces can set its gap. The melt's height is fixed by an assumed volume for each oxide, which the added thickness mostly repeats.", "note": "This is one small glass. Its step scatters from glass to glass by 0.6 to 1.2 V, depending on the layer, so only the mean of many is a prediction. A state's shares are as the DFT code divides it among the atoms, and another division would give other shares.", "zero_of_the_shifts": "The blank only adds HfO₂ to HfO₂, which should shift nothing, yet its vacuum step lies 0.41 ± 0.05 V from that of the stack with no layer, for an unknown cause. So the zero of these shifts is unsure by about that much, and those from the blank were mostly more negative than the measured ones. This layer's mean shift is negative from the blank and positive from the stack with no layer, so the calculation doesn't show which way it moves a threshold.", "threshold_shift_of_all_cells_V": {"mean": -0.128, "standard_error": 0.07, "cells": 126, "mean_from_the_stack_with_no_layer": 0.292}, "r2SCAN": {"vacuum_step_hafnia_less_silica_eV": -2.378, "slab_gap_eV": 2.681, "highest_filled_state_shares": {"Si": 0.03, "O": 0.96, "Hf": 0.0, "Nb": 0.0, "Be": 0.01}, "lowest_empty_state_shares": {"Si": 0.0, "O": 0.31, "Hf": 0.06, "Nb": 0.63, "Be": 0.01}, "threshold_shift_V": 0.385, "largest_force_left_eV_per_angstrom": 0.079, "dopants": {"Be": {"effective_coordination_number": 3.16, "oxygen_bond_angstrom": 1.577, "share_of_its_oxygens_on_Si": 0.37, "share_of_its_oxygens_on_Hf": 0.53}, "Nb": {"effective_coordination_number": 4.48, "oxygen_bond_angstrom": 1.917, "share_of_its_oxygens_on_Si": 0.12, "share_of_its_oxygens_on_Hf": 0.65}}, "Si_O_Si_bridges": 41, "oxygens_on_one_Si": 14, "O_O_bonds": 0}, "structure_from_the_learned_potentials": {"cell_angstrom": [10.5, 10.5, 30.0], "elements": "Si Si Si O O Si O Si O O O O O Si O Si O Si O O O Si O O Si O O O O O Si Si Si O Si Si O Si O O O O Si O Si O O O O O Si Si O O O Si Si O O O Si O O Si O O O O O O O O O O Hf O Hf Hf Hf O O Hf O O O O O O Hf Hf O Hf Hf O O Hf Hf O O Hf Hf Hf O O O Hf O Hf O Hf Hf O O O O O Hf O O Hf O O O O O O O O O O Hf O O O O O Hf O O Hf O O O Hf Nb Nb Nb Nb O O O O Be Be O O O O O O O O Be O Be Nb O O O O Nb Be O O Be O O", "tags": "011111111000010101011101111100100011001111100111110000000001000010010111211122221121122112212122121221212111221211121122111121211211222121222221111111111111111111111111111111111", "positions_angstrom": [[6.223, 4.49, 6.621], [6.557, 4.497, 9.727], [8.559, 2.399, 10.908], [4.096, 2.914, 13.278], [6.785, 9.023, 10.589], [1.256, 5.734, 10.845], [0.899, 4.944, 9.484], [9.363, 8.894, 12.874], [0.733, 5.066, 12.159], [4.187, 0.811, 5.97], [7.568, 8.087, 6.072], [6.368, 3.982, 8.148], [7.666, 4.291, 5.873], [3.508, 10.327, 11.596], [9.73, 7.758, 7.553], [2.756, 2.066, 13.598], [4.166, 2.169, 8.164], [7.311, 0.626, 13.971], [9.373, 4.705, 7.807], [9.31, 2.273, 12.315], [2.724, 0.787, 12.607], [0.761, 7.693, 15.18], [4.89, 8.663, 6.425], [7.841, 1.022, 15.48], [5.152, 8.961, 13.75], [7.2, 6.01, 9.946], [5.824, 7.464, 13.79], [7.866, 0.986, 10.455], [3.679, 10.112, 8.264], [10.27, 10.38, 7.28], [7.288, 10.258, 9.584], [9.988, 9.17, 8.294], [6.169, 7.696, 6.881], [6.127, 0.39, 8.446], [6.451, 7.495, 10.045], [4.338, 5.747, 11.206], [9.416, 6.224, 5.523], [9.2, 7.764, 6.018], [9.63, 3.011, 9.882], [2.85, 5.908, 10.735], [1.915, 6.799, 14.445], [10.244, 9.375, 11.531], [0.962, 8.779, 10.574], [8.571, 9.499, 8.971], [10.389, 3.931, 8.82], [5.106, 7.132, 10.865], [6.782, 2.085, 13.405], [7.296, 3.438, 10.71], [0.675, 7.22, 10.726], [6.042, 10.167, 14.311], [9.216, 4.729, 6.177], [3.746, 9.859, 6.643], [6.428, 7.874, 8.504], [5.076, 3.48, 6.015], [2.205, 9.547, 6.103], [0.645, 10.102, 5.947], [0.906, 2.618, 6.278], [0.977, 9.071, 8.914], [0.717, 1.18, 5.475], [5.071, 4.537, 10.423], [3.995, 2.358, 6.544], [5.842, 6.102, 6.582], [2.51, 2.918, 6.152], [4.596, 0.791, 8.926], [4.294, 0.755, 10.502], [0.59, 2.769, 7.898], [10.373, 3.712, 5.601], [2.413, 9.309, 11.01], [10.183, 8.895, 5.252], [3.809, 8.6, 14.617], [2.744, 1.503, 15.117], [1.634, 8.491, 16.367], [9.807, 4.714, 22.926], [8.497, 7.785, 18.864], [3.13, 1.06, 16.947], [0.819, 7.239, 18.983], [1.058, 0.579, 23.219], [6.307, 8.488, 24.316], [2.803, 3.241, 24.318], [6.307, 9.961, 22.926], [4.387, 3.159, 20.202], [8.055, 10.156, 19.501], [6.306, 1.989, 22.733], [1.372, 3.142, 20.241], [6.141, 9.117, 19.405], [4.555, 1.944, 24.691], [1.056, 1.949, 24.691], [2.584, 0.496, 19.131], [3.854, 6.447, 14.533], [9.806, 3.243, 24.318], [2.808, 9.964, 22.932], [10.016, 7.837, 20.551], [6.303, 3.24, 24.318], [9.336, 9.333, 16.36], [1.056, 7.197, 24.692], [9.81, 8.492, 24.32], [1.445, 9.274, 18.605], [2.807, 1.992, 22.733], [1.046, 4.852, 17.331], [4.556, 0.577, 23.218], [4.554, 5.826, 23.211], [6.186, 2.046, 20.663], [6.31, 7.238, 22.729], [2.968, 5.43, 19.146], [8.052, 1.945, 24.689], [8.439, 7.606, 16.918], [7.961, 5.58, 16.508], [2.894, 1.902, 20.491], [8.057, 7.194, 24.685], [1.056, 5.831, 23.215], [6.695, 7.54, 20.659], [1.052, 4.391, 24.744], [5.03, 4.685, 17.537], [9.368, 4.698, 19.106], [9.81, 2.783, 16.645], [4.555, 4.386, 24.739], [0.774, 4.816, 19.412], [4.601, 0.833, 21.158], [9.812, 1.994, 22.734], [2.807, 8.49, 24.318], [8.196, 8.773, 21.117], [5.092, 1.482, 16.592], [3.378, 8.284, 19.132], [6.821, 3.963, 20.052], [8.055, 4.387, 24.74], [8.057, 6.055, 20.996], [9.809, 9.964, 22.931], [6.386, 1.101, 18.928], [10.115, 9.685, 19.443], [6.306, 4.711, 22.926], [2.63, 7.143, 20.563], [10.343, 1.029, 14.568], [4.558, 7.192, 24.684], [2.805, 7.241, 22.731], [9.817, 7.243, 22.732], [3.905, 9.612, 17.053], [8.055, 5.826, 23.213], [0.937, 5.998, 21.101], [2.803, 4.714, 22.929], [8.056, 0.576, 23.218], [4.558, 9.634, 24.743], [8.055, 9.636, 24.744], [1.059, 9.64, 24.748], [5.061, 4.942, 19.545], [5.861, 3.816, 13.398], [5.087, 8.272, 17.915], [9.892, 0.659, 16.281], [9.787, 4.579, 16.338], [8.56, 0.778, 17.87], [7.162, 3.35, 17.156], [6.946, 5.216, 12.848], [8.368, 7.634, 12.792], [0.644, 4.22, 13.34], [6.533, 4.654, 16.547], [4.617, 6.291, 21.072], [1.294, 2.781, 13.328], [6.55, 8.374, 16.767], [5.909, 6.692, 18.9], [4.002, 7.028, 16.619], [4.334, 5.435, 12.818], [1.373, 8.718, 20.886], [10.235, 4.48, 14.614], [10.411, 1.921, 13.286], [10.147, 6.803, 16.015], [7.151, 6.773, 13.111], [6.845, 1.612, 17.102], [1.063, 0.378, 17.163], [4.633, 9.437, 12.313], [2.919, 2.912, 17.728], [5.837, 4.434, 15.097], [3.1, 4.659, 17.183], [3.192, 8.541, 16.086], [0.013, 8.573, 14.026], [8.418, 10.218, 13.227], [8.148, 4.816, 20.0], [7.882, 0.916, 21.026], [3.169, 4.696, 15.383]]}, "structure_after_r2SCAN": {"cell_angstrom": [10.5, 10.5, 30.0], "elements": "Si Si Si O O Si O Si O O O O O Si O Si O Si O O O Si O O Si O O O O O Si Si Si O Si Si O Si O O O O Si O Si O O O O O Si Si O O O Si Si O O O Si O O Si O O O O O O O O O O Hf O Hf Hf Hf O O Hf O O O O O O Hf Hf O Hf Hf O O Hf Hf O O Hf Hf Hf O O O Hf O Hf O Hf Hf O O O O O Hf O O Hf O O O O O O O O O O Hf O O O O O Hf O O Hf O O O Hf Nb Nb Nb Nb O O O O Be Be O O O O O O O O Be O Be Nb O O O O Nb Be O O Be O O", "tags": "011111111000010101011101111100100011001111100111110000000001000010010111211122221121122112212122121221212111221211121122111121211211222121222221111111111111111111111111111111111", "positions_angstrom": [[6.223, 4.49, 6.621], [6.559, 4.515, 9.72], [8.553, 2.416, 10.902], [4.138, 3.021, 13.195], [6.806, 9.034, 10.592], [1.253, 5.776, 10.834], [0.886, 4.943, 9.507], [9.413, 8.977, 12.871], [0.737, 5.164, 12.177], [4.187, 0.811, 5.97], [7.568, 8.087, 6.072], [6.368, 3.982, 8.148], [7.666, 4.291, 5.873], [3.511, 10.38, 11.593], [9.73, 7.758, 7.553], [2.81, 2.173, 13.54], [4.166, 2.169, 8.164], [7.384, 0.74, 13.945], [9.373, 4.705, 7.807], [9.333, 2.321, 12.3], [2.743, 0.846, 12.616], [0.839, 7.822, 15.17], [4.89, 8.663, 6.425], [7.947, 1.181, 15.434], [5.216, 9.096, 13.729], [7.206, 6.022, 9.954], [5.868, 7.586, 13.768], [7.858, 1.0, 10.463], [3.679, 10.112, 8.264], [10.27, 10.38, 7.28], [7.292, 10.27, 9.58], [9.988, 9.17, 8.294], [6.169, 7.696, 6.881], [6.127, 0.39, 8.446], [6.462, 7.512, 10.039], [4.339, 5.795, 11.186], [9.416, 6.224, 5.523], [9.2, 7.764, 6.018], [9.606, 3.011, 9.858], [2.848, 5.934, 10.72], [1.978, 6.926, 14.417], [10.272, 9.431, 11.519], [0.979, 8.815, 10.566], [8.571, 9.499, 8.971], [10.389, 3.931, 8.82], [5.1, 7.176, 10.837], [6.828, 2.16, 13.336], [7.288, 3.464, 10.729], [0.676, 7.26, 10.712], [6.114, 10.285, 14.308], [9.216, 4.729, 6.177], [3.746, 9.859, 6.643], [6.428, 7.874, 8.504], [5.076, 3.48, 6.015], [2.205, 9.547, 6.103], [0.645, 10.102, 5.947], [0.906, 2.618, 6.278], [0.977, 9.071, 8.914], [0.717, 1.18, 5.475], [5.079, 4.569, 10.437], [3.995, 2.358, 6.544], [5.842, 6.102, 6.582], [2.51, 2.918, 6.152], [4.596, 0.791, 8.926], [4.271, 0.807, 10.493], [0.59, 2.769, 7.898], [10.373, 3.712, 5.601], [2.426, 9.333, 11.038], [10.183, 8.895, 5.252], [3.864, 8.754, 14.587], [2.84, 1.688, 15.086], [1.726, 8.616, 16.342], [9.976, 4.96, 22.886], [8.621, 7.918, 18.834], [3.248, 1.232, 16.898], [0.974, 7.416, 18.956], [1.226, 0.825, 23.179], [6.475, 8.734, 24.276], [2.971, 3.487, 24.278], [6.475, 10.207, 22.886], [4.546, 3.352, 20.114], [8.194, 10.377, 19.484], [6.475, 2.235, 22.693], [1.529, 3.328, 20.217], [6.289, 9.309, 19.348], [4.723, 2.19, 24.651], [1.225, 2.195, 24.651], [2.72, 0.677, 19.089], [3.913, 6.607, 14.468], [9.975, 3.489, 24.278], [2.976, 10.21, 22.892], [10.152, 8.034, 20.506], [6.472, 3.486, 24.278], [9.448, 9.473, 16.362], [1.225, 7.443, 24.652], [9.978, 8.738, 24.28], [1.583, 9.445, 18.552], [2.976, 2.238, 22.692], [1.17, 4.986, 17.303], [4.725, 0.823, 23.178], [4.723, 6.072, 23.171], [6.354, 2.283, 20.622], [6.478, 7.484, 22.689], [3.103, 5.615, 19.111], [8.221, 2.191, 24.649], [8.536, 7.75, 16.895], [8.043, 5.734, 16.469], [3.068, 2.096, 20.419], [8.226, 7.44, 24.645], [1.224, 6.077, 23.175], [6.848, 7.738, 20.587], [1.221, 4.637, 24.704], [5.154, 4.863, 17.486], [9.515, 4.9, 19.056], [9.932, 2.898, 16.628], [4.724, 4.632, 24.699], [0.926, 4.992, 19.39], [4.767, 1.066, 21.125], [9.981, 2.24, 22.694], [2.976, 8.736, 24.278], [8.335, 8.982, 21.07], [5.225, 1.617, 16.592], [3.531, 8.469, 19.1], [6.965, 4.209, 20.029], [8.223, 4.633, 24.7], [8.246, 6.272, 20.958], [9.978, 10.21, 22.891], [6.548, 1.31, 18.919], [10.245, 9.85, 19.384], [6.474, 4.957, 22.886], [2.777, 7.346, 20.525], [10.457, 1.12, 14.517], [4.726, 7.438, 24.644], [2.974, 7.487, 22.691], [9.986, 7.489, 22.692], [3.979, 9.774, 17.011], [8.224, 6.072, 23.173], [1.097, 6.189, 21.068], [2.972, 4.96, 22.889], [8.225, 0.822, 23.178], [4.727, 9.88, 24.703], [8.224, 9.882, 24.704], [1.227, 9.886, 24.708], [5.19, 5.145, 19.482], [5.922, 3.897, 13.332], [5.202, 8.444, 17.851], [10.017, 0.786, 16.235], [9.874, 4.702, 16.354], [8.67, 0.931, 17.814], [7.314, 3.525, 17.171], [6.98, 5.331, 12.833], [8.422, 7.715, 12.819], [0.68, 4.308, 13.342], [6.646, 4.774, 16.489], [4.787, 6.503, 21.024], [1.343, 2.881, 13.277], [6.664, 8.58, 16.714], [6.044, 6.886, 18.832], [4.117, 7.213, 16.585], [4.366, 5.537, 12.806], [1.522, 8.917, 20.841], [10.31, 4.606, 14.631], [10.476, 1.99, 13.224], [10.244, 6.931, 16.026], [7.189, 6.876, 13.104], [6.981, 1.788, 17.067], [1.195, 0.519, 17.111], [4.685, 9.54, 12.292], [3.069, 3.072, 17.713], [5.967, 4.416, 15.063], [3.217, 4.819, 17.142], [3.28, 8.685, 16.059], [0.065, 8.686, 14.025], [8.48, 10.303, 13.227], [8.3, 5.04, 19.955], [8.052, 1.151, 20.999], [3.303, 4.856, 15.352]]}, "run_times": ["melt and quench of 2 cells with the learned potential PET-MAD, 64 runs (177 atoms): 2,100 to 5,420 s each on 4 vCPUs (AMD EPYC, Intel Xeon).", "r²SCAN relaxation, 127 runs (177 atoms): 115 to 738 s each on 16 vCPUs (AMD EPYC, Intel Xeon).", "HSE06 single point, 4 runs (177 atoms): 435 to 541 s each on 16 vCPUs (AMD EPYC)."]}